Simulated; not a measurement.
{"material": "amorphous SiO₂/largely crystalline HfO₂ with an oxide layer of 50% Ga and 50% Ti", "family": "dipole layers between amorphous silica and largely crystalline hafnia", "design": {"dopant": "Ga", "codopant": "Ti", "share": 50}, "added_cations_1e14_per_cm2": {"Ga": 3.63, "Ti": 3.63}, "method": "Learned potentials made this structure. NEP89 quenched the two films, and PET-MAD relaxed them, and then, with every mass set to 25 u, melted the middle of the stack at 5000 K, held it at 3200 K for 4.5 ps, cooled it to 1400 K in 9 ps and then to 100 K, and relaxed it. r²SCAN at 500 eV (PAW, Γ point, dipole correction) then relaxed it for up to 12 steps, towards 0.12 eV/Å. Atoms tagged 0 stayed where the potentials put them, and those tagged 2 moved as one body. The undoped stacks' and crystalline oxides' values were calculated beforehand in the DFT code, with the same PAW files. A threshold shift is the vacuum step of a blank, which is the same stack with a layer of HfO₂, less this stack's.", "check_against_measurements": "This method missed its check: for six elements, differences between mean shifts were 0.32 V off, where 0.25 was allowed and predicting no change gives 0.44. That supports a large change's direction, and not its size. The other quantities are unchecked. No measured shift was compared for Ga. Measured with Ti alone, in other stacks: about +0.25 V for 1 nm of its oxide (Maeng et al., Applied Physics Letters 96, 082905, 2010).", "limits": "There is no silicon channel, gate metal or fixed charge, and the layer was put at the interface by hand. The potentials have no explicit long-range electrostatics. PET-MAD's energies favour large dipoles more than r²SCAN's do, so it probably exaggerates differences between layers. The slab's free faces can set its gap. The melt's height is fixed by an assumed volume for each oxide, which the added thickness mostly repeats.", "note": "This is one small glass. Its step scatters from glass to glass by 0.6 to 1.2 V, depending on the layer, so only the mean of many is a prediction. A state's shares are as the DFT code divides it among the atoms, and another division would give other shares.", "zero_of_the_shifts": "The blank only adds HfO₂ to HfO₂, which should shift nothing, yet its vacuum step lies 0.26 ± 0.05 V from that of the stack with no layer, for an unknown cause. So the zero of these shifts is unsure by about that much, and those from the blank were mostly more negative than the measured ones.", "threshold_shift_of_all_cells_V": {"mean": 0.102, "standard_error": 0.063, "cells": 127, "mean_from_the_stack_with_no_layer": 0.364}, "r2SCAN": {"vacuum_step_hafnia_less_silica_eV": -2.109, "slab_gap_eV": 3.278, "highest_filled_state_shares": {"O": 0.95, "Si": 0.02, "Hf": 0.01, "Ti": 0.0, "Ga": 0.01}, "lowest_empty_state_shares": {"O": 0.2, "Si": 0.0, "Hf": 0.04, "Ti": 0.76, "Ga": 0.0}, "threshold_shift_V": 0.333, "largest_force_left_eV_per_angstrom": 0.091, "dopants": {"Ga": {"effective_coordination_number": 4.15, "oxygen_bond_angstrom": 1.874, "share_of_its_oxygens_on_Si": 0.2, "share_of_its_oxygens_on_Hf": 0.8}, "Ti": {"effective_coordination_number": 4.27, "oxygen_bond_angstrom": 1.857, "share_of_its_oxygens_on_Si": 0.28, "share_of_its_oxygens_on_Hf": 0.78}}, "Si_O_Si_bridges": 42, "oxygens_on_one_Si": 12, "O_O_bonds": 0}, "structure_from_the_learned_potentials": {"cell_angstrom": [10.5, 10.5, 29.0], "elements": "O O Si O Si Si Si O O O O Si O O O O O O O Si O Si O Si O Si Si O O Si O Si O O O O O Si O O Si O Si Si O O Si O O O O Si Si O O O Si O Si O O O O O O O O Si O Si Si O O O O O Hf O O Hf Hf Hf O O Hf O O O O O Hf O O Hf Hf Hf Hf O O O O O Hf O Hf O O O Hf O O O O O O O Hf Hf Hf Hf Hf O Hf Hf O O O O O O Hf O O Hf O O O Hf O O Hf O O O O Ti Ga O O O Ga O O Ti O O O O Ti Ti O Ga Ga O O O", "tags": "1010111001001001011010101001001001000011101110100000010011100111011000101121211111112112222112121211112112212112222211111121211111112111122111111111111111111111111111", "positions_angstrom": [[3.662, 1.221, 9.915], [4.858, 1.587, 7.577], [5.003, 6.86, 9.474], [4.294, 5.002, 6.656], [0.791, 3.695, 10.968], [2.596, 1.403, 11.138], [0.695, 10.269, 12.633], [9.667, 4.363, 6.06], [8.791, 8.791, 8.203], [1.473, 2.35, 10.431], [9.619, 6.216, 7.723], [8.195, 3.984, 6.681], [4.239, 5.846, 10.468], [8.882, 0.385, 5.109], [7.023, 5.058, 6.325], [9.787, 3.708, 10.392], [2.601, 3.229, 5.844], [1.826, 0.019, 11.504], [6.992, 3.631, 10.485], [2.325, 1.642, 5.945], [0.567, 8.703, 12.937], [7.65, 1.052, 5.954], [7.222, 10.064, 11.364], [9.894, 7.629, 8.46], [6.01, 8.334, 12.973], [5.708, 5.776, 6.912], [1.197, 8.036, 6.184], [10.049, 5.918, 12.297], [0.794, 8.129, 7.781], [0.125, 5.529, 6.63], [5.878, 7.943, 10.333], [8.999, 10.402, 8.209], [2.305, 1.253, 7.548], [1.254, 0.382, 14.067], [0.942, 1.291, 5.202], [7.701, 0.554, 7.506], [5.988, 5.991, 8.5], [3.509, 1.893, 8.455], [2.593, 7.192, 12.003], [8.186, 7.719, 11.783], [2.951, 5.734, 11.441], [0.524, 9.231, 5.331], [6.798, 8.506, 11.56], [8.468, 0.612, 11.28], [0.774, 3.541, 12.603], [8.339, 3.732, 8.278], [7.885, 5.249, 14.174], [3.242, 3.494, 8.464], [4.696, 9.592, 7.021], [5.389, 7.23, 6.251], [7.774, 2.646, 5.902], [4.857, 0.524, 6.319], [4.173, 8.086, 6.928], [8.353, 5.789, 10.124], [3.883, 7.493, 8.422], [3.593, 0.827, 5.336], [8.355, 4.217, 9.799], [5.043, 1.53, 16.871], [9.244, 6.709, 11.12], [1.544, 5.079, 7.29], [6.196, 0.616, 5.421], [7.964, 1.98, 12.028], [3.235, 1.964, 12.475], [10.183, 7.504, 10.055], [0.556, 6.672, 5.563], [9.014, 0.538, 9.731], [1.718, 4.997, 10.644], [10.387, 0.167, 5.689], [2.803, 8.039, 6.068], [2.924, 4.26, 7.059], [6.993, 3.301, 12.08], [10.269, 0.291, 7.299], [5.053, 2.734, 20.627], [8.526, 0.852, 21.054], [6.119, 4.48, 22.068], [7.78, 2.701, 19.514], [1.844, 6.226, 23.044], [5.061, 6.232, 20.644], [2.418, 2.829, 17.501], [9.212, 7.96, 19.096], [9.931, 7.566, 15.861], [2.072, 7.834, 13.782], [7.801, 0.509, 17.541], [8.547, 7.889, 21.075], [9.53, 0.978, 22.822], [2.918, 4.556, 19.452], [7.877, 6.154, 19.238], [6.118, 0.98, 22.075], [8.316, 2.728, 23.169], [3.174, 7.978, 23.006], [7.007, 6.232, 21.449], [1.907, 0.068, 17.249], [5.48, 7.188, 15.855], [1.845, 9.724, 23.048], [4.091, 7.974, 21.17], [7.008, 2.729, 21.45], [1.575, 2.93, 19.336], [8.314, 6.222, 23.165], [3.105, 7.959, 19.043], [10.052, 9.752, 18.477], [8.434, 6.669, 14.743], [0.584, 1.108, 19.799], [9.531, 4.478, 22.809], [10.027, 1.301, 15.925], [5.843, 3.147, 16.077], [3.17, 0.976, 22.995], [0.093, 2.72, 22.106], [9.195, 4.254, 14.406], [7.008, 9.73, 21.453], [8.478, 4.525, 21.117], [2.557, 6.364, 21.144], [8.313, 9.724, 23.175], [0.092, 6.225, 22.109], [0.092, 9.724, 22.118], [6.117, 7.98, 22.076], [0.805, 4.473, 23.882], [4.084, 4.489, 21.137], [4.115, 0.979, 21.158], [6.582, 9.363, 17.597], [8.913, 4.354, 19.11], [1.723, 6.302, 19.092], [4.548, 9.35, 17.222], [9.53, 7.978, 22.818], [6.901, 6.04, 17.049], [3.172, 4.48, 22.994], [9.466, 9.513, 15.462], [3.144, 0.926, 19.308], [2.56, 9.694, 21.144], [3.716, 8.812, 14.431], [8.605, 4.747, 17.116], [9.661, 3.221, 16.148], [5.058, 9.727, 20.596], [0.804, 0.978, 23.891], [9.066, 0.994, 19.071], [7.697, 2.332, 15.605], [10.453, 6.867, 17.714], [2.804, 6.014, 17.193], [1.843, 2.725, 23.042], [0.803, 7.972, 23.89], [7.538, 9.478, 19.451], [1.51, 9.866, 19.284], [0.875, 6.413, 14.599], [3.986, 3.641, 15.206], [2.556, 2.702, 21.17], [1.226, 8.554, 15.704], [0.75, 10.356, 15.715], [2.615, 4.302, 16.33], [5.745, 2.971, 13.028], [5.735, 7.38, 18.289], [7.511, 4.777, 12.678], [3.979, 3.362, 13.305], [9.735, 0.282, 12.227], [0.4, 4.679, 19.493], [0.296, 4.89, 13.668], [0.658, 7.966, 19.846], [5.837, 4.446, 17.551], [6.689, 4.914, 15.196], [6.671, 9.821, 15.502], [4.16, 7.608, 17.473], [5.463, 8.613, 14.656], [3.247, 4.934, 12.824], [8.229, 0.486, 15.72], [3.428, 1.15, 17.485], [9.994, 2.72, 18.178], [8.093, 7.937, 17.22], [0.945, 4.01, 15.503]]}, "structure_after_r2SCAN": {"cell_angstrom": [10.5, 10.5, 29.0], "elements": "O O Si O Si Si Si O O O O Si O O O O O O O Si O Si O Si O Si Si O O Si O Si O O O O O Si O O Si O Si Si O O Si O O O O Si Si O O O Si O Si O O O O O O O O Si O Si Si O O O O O Hf O O Hf Hf Hf O O Hf O O O O O Hf O O Hf Hf Hf Hf O O O O O Hf O Hf O O O Hf O O O O O O O Hf Hf Hf Hf Hf O Hf Hf O O O O O O Hf O O Hf O O O Hf O O Hf O O O O Ti Ga O O O Ga O O Ti O O O O Ti Ti O Ga Ga O O O", "tags": "1010111001001001011010101001001001000011101110100000010011100111011000101121211111112112222112121211112112212112222211111121211111112111122111111111111111111111111111", "positions_angstrom": [[3.571, 1.175, 9.904], [4.858, 1.587, 7.577], [4.956, 6.808, 9.453], [4.294, 5.002, 6.656], [0.68, 3.55, 10.933], [2.419, 1.205, 11.062], [0.551, 10.012, 12.519], [9.667, 4.363, 6.06], [8.791, 8.791, 8.203], [1.298, 2.176, 10.391], [9.619, 6.216, 7.723], [8.195, 3.984, 6.681], [4.148, 5.769, 10.371], [8.882, 0.385, 5.109], [7.023, 5.058, 6.325], [9.65, 3.586, 10.442], [2.601, 3.229, 5.844], [1.646, -0.203, 11.361], [6.861, 3.456, 10.379], [2.325, 1.642, 5.945], [0.351, 8.438, 12.754], [7.65, 1.052, 5.954], [7.127, 9.962, 11.356], [9.894, 7.629, 8.46], [5.86, 8.15, 12.905], [5.708, 5.776, 6.912], [1.197, 8.036, 6.184], [9.868, 5.725, 12.247], [0.794, 8.129, 7.781], [0.125, 5.529, 6.63], [5.812, 7.885, 10.312], [8.999, 10.402, 8.209], [2.305, 1.253, 7.548], [1.154, -0.031, 14.0], [0.942, 1.291, 5.202], [7.701, 0.554, 7.506], [5.988, 5.991, 8.5], [3.509, 1.893, 8.455], [2.431, 6.95, 11.972], [8.107, 7.636, 11.788], [2.884, 5.544, 11.35], [0.524, 9.231, 5.331], [6.715, 8.405, 11.545], [8.379, 0.501, 11.269], [0.724, 3.419, 12.577], [8.339, 3.732, 8.278], [7.602, 4.902, 14.099], [3.242, 3.494, 8.464], [4.696, 9.592, 7.021], [5.389, 7.23, 6.251], [7.774, 2.646, 5.902], [4.857, 0.524, 6.319], [4.173, 8.086, 6.928], [8.22, 5.687, 10.142], [3.883, 7.493, 8.422], [3.593, 0.827, 5.336], [8.245, 4.12, 9.809], [4.74, 1.148, 16.728], [9.135, 6.618, 11.095], [1.544, 5.079, 7.29], [6.196, 0.616, 5.421], [7.864, 1.865, 11.987], [2.97, 1.682, 12.474], [10.103, 7.413, 10.057], [0.556, 6.672, 5.563], [8.978, 0.479, 9.747], [1.636, 4.812, 10.567], [10.387, 0.167, 5.689], [2.803, 8.039, 6.068], [2.924, 4.26, 7.059], [6.789, 3.091, 11.966], [10.269, 0.291, 7.299], [4.757, 2.272, 20.493], [8.216, 0.394, 20.933], [5.81, 4.02, 21.939], [7.493, 2.251, 19.398], [1.535, 5.766, 22.916], [4.755, 5.77, 20.523], [2.126, 2.395, 17.345], [8.93, 7.521, 18.997], [9.664, 7.199, 15.794], [1.809, 7.575, 13.7], [7.558, 0.076, 17.427], [8.235, 7.442, 20.954], [9.22, 0.517, 22.694], [2.623, 4.096, 19.311], [7.563, 5.707, 19.135], [5.808, 0.519, 21.946], [8.006, 2.267, 23.041], [2.864, 7.518, 22.878], [6.698, 5.772, 21.321], [1.596, -0.338, 17.159], [5.274, 6.853, 15.78], [1.535, 9.263, 22.92], [3.786, 7.514, 21.044], [6.698, 2.268, 21.322], [1.292, 2.482, 19.183], [8.004, 5.762, 23.036], [2.802, 7.535, 18.93], [9.767, 9.305, 18.387], [8.244, 6.281, 14.644], [0.29, 0.674, 19.695], [9.222, 4.018, 22.681], [9.75, 0.932, 15.734], [5.547, 2.758, 15.966], [2.86, 0.515, 22.867], [-0.217, 2.259, 21.978], [8.878, 3.849, 14.254], [6.698, 9.269, 21.324], [8.168, 4.072, 20.993], [2.257, 5.899, 21.018], [8.003, 9.263, 23.047], [-0.218, 5.765, 21.98], [-0.218, 9.263, 21.989], [5.807, 7.519, 21.948], [0.495, 4.012, 23.754], [3.773, 4.026, 21.009], [3.809, 0.525, 21.039], [6.313, 8.94, 17.485], [8.629, 3.904, 18.994], [1.431, 5.854, 18.961], [4.259, 8.988, 17.178], [9.22, 7.518, 22.69], [6.597, 5.623, 17.004], [2.862, 4.019, 22.866], [9.191, 9.135, 15.368], [2.85, 0.495, 19.181], [2.26, 9.251, 21.024], [3.467, 8.464, 14.417], [8.311, 4.332, 17.021], [9.352, 2.84, 16.013], [4.752, 9.27, 20.473], [0.495, 0.518, 23.763], [8.788, 0.564, 18.962], [7.391, 1.937, 15.51], [10.179, 6.424, 17.618], [2.531, 5.611, 17.08], [1.534, 2.264, 22.914], [0.494, 7.512, 23.761], [7.242, 9.032, 19.332], [1.214, 9.425, 19.179], [0.682, 6.094, 14.527], [3.718, 3.304, 15.088], [2.257, 2.251, 21.044], [0.938, 8.193, 15.636], [0.481, 9.998, 15.61], [2.318, 3.904, 16.206], [5.544, 2.64, 12.866], [5.415, 6.965, 18.204], [7.192, 4.585, 12.586], [3.799, 3.089, 13.184], [9.612, 0.154, 12.256], [0.109, 4.237, 19.376], [-0.016, 4.644, 13.616], [0.364, 7.513, 19.751], [5.549, 4.02, 17.469], [6.419, 4.558, 15.126], [6.383, 9.468, 15.43], [3.86, 7.232, 17.361], [5.218, 8.263, 14.564], [3.317, 4.717, 12.66], [7.951, 0.106, 15.598], [3.15, 0.704, 17.358], [9.699, 2.282, 18.047], [7.824, 7.51, 17.124], [0.609, 3.694, 15.446]]}, "run_times": ["melt and quench of 2 cells with the learned potential PET-MAD, 64 runs (166 atoms): 3,446 to 5,649 s each on 4 vCPUs (AMD EPYC).", "r²SCAN relaxation, 128 runs (166 atoms): 92 to 744 s each on 16 vCPUs (AMD EPYC, Intel Xeon).", "HSE06 single point, 4 runs (166 atoms): 446 to 1,304 s each on 16 vCPUs (AMD EPYC, Intel Xeon)."]}